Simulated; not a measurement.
{"formula": "BaIrCuZn", "space_group": "R3m", "property": "electric field gradients and quadrupole couplings", "method": {"name": "r²SCAN", "program": "dft", "known_error": "These runs use's own PAW data, which differ from the ground state's."}, "notes": ["The gradients are for atoms at rest. Vzz is the tensor's principal value of largest size. A coupling is the size of eQVzz/h, for the isotope's tabulated quadrupole moment Q (Stone, IAEA, INDC(NDS)-0833, 2021).", "Spin–orbit coupling is left out, which can move the gradients at and beside Ir. In our tests it moved some heavy elements' by next to nothing, and Bi's in Bi₂Se₃ by over half."], "caution": "Some of these results are doubtful; see the notes after them.", "structure": {"cell": {"a": 4.366, "c": 16.528}, "sites": [["Ba", "3a", 0, 0, 0], ["Ir", "3a", 0, 0, 0.1863], ["Cu", "3a", 0, 0, 0.8187], ["Zn", "3a", 0, 0, 0.5094]], "relaxed_in": "r²SCAN", "starting_structure": "a calculated one from the Alexandria database"}, "values": {"sites": {"Ba": {"Vzz_1e21_V_per_m2": -15.7, "asymmetry": 0.0, "isotope": "137Ba", "quadrupole_coupling_size_MHz": 89.6, "highest_NQR_line_MHz": 44.8}, "Ir": {"Vzz_1e21_V_per_m2": 24.8, "asymmetry": 0.0, "Vzz_axis": "along c", "isotope": "191Ir", "quadrupole_coupling_size_MHz": 489, "highest_NQR_line_MHz": 245}, "Cu": {"Vzz_1e21_V_per_m2": 7.16, "asymmetry": 0.0, "isotope": "63Cu", "quadrupole_coupling_size_MHz": 38.1, "highest_NQR_line_MHz": 19.1}, "Zn": {"Vzz_1e21_V_per_m2": 10.2, "asymmetry": 0.0, "isotope": "67Zn", "quadrupole_coupling_size_MHz": 30.2, "highest_NQR_line_MHz": 9.06}}}, "ground_state": {"method": "r²SCAN", "program": "dft", "energy_above_hull_meV_per_atom": 37, "magnetic_order": "none"}, "notes_on_the_results": {"notes": ["By Löwdin's projections in the DFT code, Ir's d orbitals hold 8.47 electrons, and dxy + dx²−y² − (dxz + dyz)/2 − dz² is −0.13, with z along the axis of Vzz. These counts move charge from anions to cations, so they compare only between sites with like neighbours, and to about 0.03 electron. A positive imbalance makes Vzz more positive, but uneven p orbitals, which aren't counted, often outweigh it.", "The gradient at Ir is less sure than the known error says.", "At Ba, Cu and Zn, a coarser mesh of k-points may change the gradient by up to a quarter, or by 0.04 × 10²¹ V/m² where it is small."]}, "run_times": {"this_property": ["r²SCAN single point with electric field gradients (4 atoms, 12,800 k-points): 1.8 min on 4 vCPUs (Intel Xeon).", "r²SCAN single point with electric field gradients on a coarser k-mesh as a check (4 atoms, 5,324 k-points): 44 s on 4 vCPUs (Intel Xeon).", "r²SCAN single point (4 atoms, 2,560 k-points): 44 s on 4 vCPUs (AMD EPYC).", "Together these used 13 vCPU-minutes."]}}